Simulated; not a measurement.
{"formula": "Rb2U3ZrO12", "space_group": "R-3m", "property": "refractive index and optical absorption", "method": {"name": "r²SCAN with spin–orbit coupling, by independent particles, with the shift that would give HSE06's gap without the coupling, and without excitons, local fields or phonons", "program": "dft", "known_error": "In our tests it missed 15 measured gaps of compounds of Tl, Pb or Bi by 0.4 eV on average, mostly too low, and eight refractive indices were 4% too high."}, "notes": ["Each transition is smeared by 0.1 eV, which limits how well an onset is placed.", "The remaining notes are on the crystal's structure and ground state.", "Where empty 5f levels set the gap, that in r²SCAN can be far narrower than a hybrid functional's, and we haven't tested it against measurement.", "With spin–orbit coupling a gap in r²SCAN is usually too narrow, so it needn't be nearer the real one than the gap without."], "caution": "Some of these results are doubtful; see the notes after them.", "structure": {"cell": {"a": 7.91, "c": 18.551}, "sites": [["Rb", "6c", 0, 0, 0.3723], ["U", "9d", 0.5, 0, 0.5], ["Zr", "3a", 0, 0, 0], ["O", "18h", 0.1277, 0.8723, 0.1905], ["O", "18h", 0.1263, 0.8737, 0.9369]], "relaxed_in": "r²SCAN", "starting_structure": "a calculated one from the Alexandria database"}, "values": {"refractive_index_at_long_wavelengths": 1.94, "electronic_permittivity": 3.75, "refractive_index_at_589_nm": 2.0, "refractive_index_at_589_nm_by_polarisation": {"across c": 2.0, "along c": 1.99}, "birefringence_at_long_wavelengths": 0.002, "birefringence_at_589_nm": 0.014, "abbe_number": 21, "onset_of_direct_absorption_at_1_per_μm_eV": 3.55, "onset_above_band_gap_eV": 0.26, "onset_of_direct_absorption_at_10_per_μm_eV": 4.33, "direct_absorption_at_589_nm_per_μm": 0, "efficiency_of_an_ideal_solar_cell_0.5_μm_thick_by_direct_absorption_percent": 1.1}, "ground_state": {"method": "r²SCAN", "program": "dft", "energy_above_hull_meV_per_atom": 44, "magnetic_order": "none"}, "notes_on_the_results": {"notes": ["Every transition is moved up by 1.64 eV, which without the coupling would make the least direct gap 3.78 eV, as in HSE06. The coupling narrows r²SCAN's least direct gap by 0.43 eV, to 1.71 eV, which the shift makes 3.35 eV. It narrows r²SCAN's band gap by 0.46 eV, and the same change turns the 3.75 eV in HSE06 into 3.30 eV.", "Some polarisation reaches 1 per μm at 3.53 eV, and at 3.75 eV all of them do, a spread of 0.22 eV. By axis, it is first reached at 3.53 eV across c and 3.75 eV along c.", "Up to 10 eV, the mean ε₂, smoothed by 0.1 eV, has peaks of 3.3 at 6.2 eV and 4.1 at 7.9 eV.", "Without the coupling, by the same functional and shift, absorption would reach 1 per μm at 4.18 eV, which is 0.43 eV above its band gap of 3.75 eV; the spread between polarisations would be 0.25 eV; the index at 589 nm would be 2.00; the Abbe number would be 22.2; a film's efficiency would be 0.0%.", "With an empty 5f shell, the real absorption can begin far under HSE06's gap. UO₃'s begins about 1 eV under it (Wei et al., Chem. Sci. 16, 6744, 2025), and uranyl salts absorb from 2.5 eV (Skrodzki et al., Sci. Rep. 8, 11629, 2018), though our HSE06 gives UO₂F₂ a gap of 5.0 eV. r²SCAN misplaces the f levels of uranium, so the transitions from or to them are unreliable."]}, "run_times": {"this_property": ["HSE06 single point with band energies (18 atoms, 3×3×3 k-mesh, bands at 5 k-points): 3.6 min on 16 vCPUs (Intel Xeon).", "r²SCAN+SOC single point with band energies (18 atoms, 3×3×3 k-mesh, with a search for the band edges over many further k-points): 11 s on 16 vCPUs (Intel Xeon).", "r²SCAN+SOC single point with independent-particle optics (18 atoms, 50 k-points, 3,200-point k-mesh for the optics, 214 empty bands): 62 min on 32 vCPUs (Intel Xeon).", "r²SCAN single point with independent-particle optics (18 atoms, 50 k-points, 3,200-point k-mesh for the optics, 179 bands): 3.9 min on 16 vCPUs (Intel Xeon).", "r²SCAN single point with independent-particle optics (18 atoms, 4×4×4 k-mesh, 179 bands, k·p interpolation between the k-points): 90 s on 4 vCPUs (Intel Xeon).", "Together these used 35 vCPU-hours."]}}